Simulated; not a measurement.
{"formula": "YPt8Sb2", "space_group": "C2/m", "property": "electric field gradients and quadrupole couplings", "method": {"name": "r²SCAN", "program": "dft", "known_error": "These runs use's own PAW data, which differ from the ground state's."}, "notes": ["The gradients are for atoms at rest. Vzz is the tensor's principal value of largest size. A coupling is the size of eQVzz/h, for the isotope's tabulated quadrupole moment Q (Stone, IAEA, INDC(NDS)-0833, 2021). A site's number counts its element's sites in the structure's order.", "Spin–orbit coupling is left out, which can move the gradients at and beside Pt and Sb. In our tests it moved some heavy elements' by next to nothing, and Bi's in Bi₂Se₃ by over half."], "caution": "Some of these results are doubtful; see the notes after them.", "values": {"sites": {"Y": {"Vzz_1e21_V_per_m2": 10.3, "asymmetry": 0.91}, "Pt1": {"Vzz_1e21_V_per_m2": 8.23, "asymmetry": 0.54, "Vzz_axis": "at 67° to its shortest bond (to Sb)"}, "Pt2": {"Vzz_1e21_V_per_m2": 15.7, "asymmetry": 0.34, "Vzz_axis": "at 38° to its shortest bond (to Sb)"}, "Pt3": {"Vzz_1e21_V_per_m2": -15.2, "asymmetry": 0.89, "Vzz_axis": "along b"}, "Pt4": {"Vzz_1e21_V_per_m2": 13.8, "asymmetry": 0.35, "Vzz_axis": "at 53° to its shortest bond (to Sb)"}, "Sb": {"Vzz_1e21_V_per_m2": -5.16, "asymmetry": 0.13, "isotope": "121Sb", "quadrupole_coupling_size_MHz": 67.7, "highest_NQR_line_MHz": 20.2}}}, "structure": {"cell": {"a": 13.393, "b": 4.19, "c": 9.299, "beta": 129.44}, "sites": [["Y", "2a", 0, 0, 0], ["Pt", "4i", 0.0731, 0, 0.4234], ["Pt", "4i", 0.2546, 0, 0.8863], ["Pt", "4i", 0.2859, 0, 0.3375], ["Pt", "4i", 0.3514, 0, 0.6941], ["Sb", "4i", 0.4263, 0, 0.2376]], "relaxed_in": "r²SCAN", "starting_structure": "a calculated one from the Open Quantum Materials Database"}, "ground_state": {"method": "r²SCAN", "program": "dft", "energy_above_hull_meV_per_atom": 83, "magnetic_order": "none"}, "notes_on_the_results": {"notes": ["By Löwdin's projections in the DFT code, Pt2's d orbitals hold 9.09 electrons, and dxy + dx²−y² − (dxz + dyz)/2 − dz² is +0.01, with z along the axis of Vzz; Pt3's d orbitals hold 9.02 electrons, and dxy + dx²−y² − (dxz + dyz)/2 − dz² is +0.06, with z along the axis of Vzz; Pt4's d orbitals hold 9.05 electrons, and dxy + dx²−y² − (dxz + dyz)/2 − dz² is −0.06, with z along the axis of Vzz. These counts move charge from anions to cations, so they compare only between sites with like neighbours, and to about 0.03 electron. A positive imbalance makes Vzz more positive, but uneven p orbitals, which aren't counted, often outweigh it.", "The gradient at Pt1, Pt2, Pt3 and Pt4 is what is left of large parts that cancel.", "At Y and Sb, a coarser mesh of k-points may change the gradient by up to a quarter, or by 0.04 × 10²¹ V/m² where it is small.", "We haven't compared a gradient at Pt1, Pt2, Pt3 and Pt4 with measurement, so the known error doesn't cover it.", "Where the asymmetry is near 1, Vzz's sign and axis say little."]}, "run_times": {"this_property": ["r²SCAN single point with electric field gradients (11 atoms, 1,029 k-points): 50 s on 16 vCPUs (Intel Xeon).", "r²SCAN single point with electric field gradients on a coarser k-mesh as a check (11 atoms, 480 k-points): 63 s on 4 vCPUs (Intel Xeon).", "r²SCAN single point (11 atoms, 480 k-points): 20 s on 16 vCPUs (AMD EPYC).", "Together these used 23 vCPU-minutes."]}}